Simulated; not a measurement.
{"formula": "Mg3Ta2O8", "space_group": "C2/c", "property": "electronic permittivity and Born charges", "method": {"name": "HSE06 perturbation theory, with the ions held, on the structure from r²SCAN", "program": "dft", "known_error": "In our tests of HSE06 on 19 crystals without moments, the electronic permittivity was typically 2% from the measured one, and at worst 35% too low."}, "notes": ["The indices and the reflectance, at normal incidence, hold well below the gap and above the vibrations, and the polarisability is by Clausius and Mossotti's relation. A single permittivity is a mean over directions, and the single index and the reflectance follow from the mean electronic permittivity. The principal indices are listed lowest first, and the birefringence is their spread.", "Tensors have x along a and y in the plane of a and b, and a Born tensor is that of the atom at its site's listed position, with a row for each direction of the field. An element's sites are numbered in the structure's order.", "The structure's stability wasn't tested in HSE06.", "The values leave out spin–orbit coupling.", "The remaining notes are on the crystal's structure and ground state.", "In a wide-gap oxide of Ti, V, Nb, Ta, Mo or W, the gap in r²SCAN is typically 0 to 15% below the measured edge of absorption, by our tests."], "values": {"electronic_permittivity": 3.3, "refractive_index": 1.82, "principal_refractive_indices": [1.776, 1.817, 1.858], "birefringence": 0.082, "reflectance_below_the_gap": 0.084, "electronic_polarisability_Å3_per_formula_unit": 16.6, "electronic_permittivity_tensor": [[3.28, 0, -0.15], [0, 3.3, 0], [-0.15, 0, 3.33]], "born_charges_e": [{"site": "Mg1", "mean": 2.25, "tensor": [[2.36, 0, 0.19], [0, 2.08, 0], [-0.12, 0, 2.3]]}, {"site": "Mg2", "mean": 2.23, "tensor": [[2.25, 0.13, -0.03], [0.09, 2.4, 0.25], [0.18, 0.04, 2.04]]}, {"site": "Ta", "mean": 5.36, "tensor": [[5.3, 0.06, -0.68], [0.12, 5.32, 0.37], [-0.76, 0.56, 5.47]]}, {"site": "O1", "mean": -2.21, "tensor": [[-1.22, 0.15, 0.14], [0.3, -2.6, 0.53], [0.11, 0.58, -2.82]]}, {"site": "O2", "mean": -2.15, "tensor": [[-1.52, -0.17, 0.11], [0.08, -3.58, 0.73], [0, 0.47, -1.36]]}, {"site": "O3", "mean": -2.24, "tensor": [[-2.5, 0.02, 0.58], [-0.06, -1.17, 0.05], [0.64, 0.1, -3.06]]}, {"site": "O4", "mean": -2.11, "tensor": [[-3.5, 0.15, -0.2], [-0.09, -1.41, -0.11], [-0.11, -0.24, -1.42]]}]}, "structure": {"cell": {"a": 8.895, "b": 8.407, "c": 9.479, "beta": 115.39}, "sites": [["Mg", "4e", 0, 0.2439, 0.25], ["Mg", "8f", 0.1576, 0.4708, 0.9941], ["Ta", "8f", 0.0821, 0.1421, 0.6271], ["O", "8f", 0.0358, 0.1002, 0.105], ["O", "8f", 0.0579, 0.3624, 0.582], ["O", "8f", 0.1488, 0.1423, 0.8548], ["O", "8f", 0.1966, 0.383, 0.3506]], "relaxed_in": "r²SCAN", "starting_structure": "a guess, made by putting other elements into another crystal's structure, and relaxing or resizing it with learned potentials"}, "ground_state": {"method": "r²SCAN", "program": "dft", "energy_above_hull_meV_per_atom": 57, "magnetic_order": "none"}, "run_times": {"this_property": ["HSE06 single point (26 atoms, 9 k-points): 16 s on 16 vCPUs (AMD EPYC).", "HSE06 DFPT permittivity and Born charges with their ground state (26 atoms, 9 k-points): 7.0 min on 16 vCPUs (AMD EPYC).", "Together these used 1.9 vCPU-hours."]}}